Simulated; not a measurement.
{"formula": "Sr4SnTe5", "space_group": "I4", "property": "electric field gradients and quadrupole couplings", "method": {"name": "r²SCAN+rVV10", "program": "dft", "known_error": "In our tests on 74 crystals, 83 quadrupole couplings of various elements lay typically 10% from the measured ones, and within 25% four times in five, though small ones can be far off."}, "notes": ["The gradients are for atoms at rest. Vzz is the tensor's principal value of largest size. A coupling is the size of eQVzz/h, for the isotope's tabulated quadrupole moment Q (Stone, IAEA, INDC(NDS)-0833, 2021). A site's number counts its element's sites in the structure's order.", "Spin–orbit coupling is left out, which can move the gradients at and beside Sn and Te. In our tests it moved some heavy elements' by next to nothing, and Bi's in Bi₂Se₃ by over half.", "The remaining notes are on the crystal's structure and ground state.", "The gap in r²SCAN+rVV10 is typically 20 to 30% too narrow, by our tests."], "values": {"sites": {"Sr": {"Vzz_1e21_V_per_m2": 0.61, "asymmetry": 0.56, "Vzz_axis": "at right angles to c (towards a neighbouring Te)", "isotope": "87Sr", "quadrupole_coupling_size_MHz": 4.5, "highest_NQR_line_MHz": 0.731}, "Sn": {"Vzz_1e21_V_per_m2": -7.1, "asymmetry": 0.0}, "Te1": {"Vzz_1e21_V_per_m2": 28.2, "asymmetry": 0.0}, "Te2": {"Vzz_1e21_V_per_m2": 12.7, "asymmetry": 0.01}}}, "structure": {"cell": {"a": 10.467, "c": 6.631}, "sites": [["Sr", "8c", 0.0996, 0.3, 0], ["Sn", "2a", 0, 0, 0.4781], ["Te", "2a", 0, 0, 0.0229], ["Te", "8c", 0.0982, 0.2948, 0.4993]], "relaxed_in": "r²SCAN+rVV10", "starting_structure": "a guess, made by putting other elements into a known structure and scaling its cell"}, "ground_state": {"method": "r²SCAN+rVV10", "program": "dft", "energy_above_hull_meV_per_atom": 23, "magnetic_order": "none"}, "run_times": {"this_property": ["r²SCAN+rVV10 single point with electric field gradients (10 atoms, 108 k-points): 32 s on 4 vCPUs (AMD EPYC)."]}}